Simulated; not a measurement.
{"formula": "NiMnO(BO3)", "space_group": "Pc", "property": "Bader charges", "method": {"name": "r²SCAN+U (U = 2.4 eV on Ni and 1.7 eV on Mn), with Bader's analysis of the density", "program": "our DFT code", "known_error": "In our tests on over 100 crystals, our DFT code's and VASP's mean charges of an element differed by 0.01 e in the median, and by about 0.3 e at most, in perchlorates, where our DFT code's match a calculation with all the electrons."}, "notes": ["Sites are numbered by element in the order of the structure's list, and are given only where an element's atoms differ by 0.05 e or more.", "A Bader charge is not an oxidation state: in a salt it's usually smaller, and in an alloy it also counts how the atoms share the space.", "Our own script averages the atoms' charges, and gives any maximum of the density on a bond between two like atoms of a non-metal or metalloid to those atoms.", "The remaining notes are on the crystal's structure and ground state.", "In our tests on oxides, the gap in r²SCAN with a U missed measured ones by 0.5 eV on average, and was about as often too wide as too narrow.", "r²SCAN+U can choose the wrong magnetic order, or give one to a crystal that really has none."], "values": {"mean_charges_e": {"Ni": 1.37, "Mn": 1.86, "B": 2.41, "O": -1.41}, "charges_of_unlike_sites_e": {"O1": -1.49, "O2": -1.49, "O3": -1.51, "O4": -1.19, "O5": -1.45, "O6": -1.47, "O7": -1.47, "O8": -1.2}, "mean_basin_volumes_Å3": {"Ni": 8.8, "Mn": 8.0, "B": 1.6, "O": 12.1}}, "structure": {"cell": {"a": 3.145, "b": 9.246, "c": 9.207, "beta": 92.96}, "sites": [["Ni", "2a", 0, 0.0518, 0], ["Ni", "2a", 0.0139, 0.3165, 0.5122], ["Mn", "2a", 0.5036, 0.4465, 0.784], ["Mn", "2a", 0.5066, 0.1802, 0.2734], ["B", "2a", 0.0348, 0.3711, 0.0535], ["B", "2a", 0.5128, 0.1297, 0.7361], ["O", "2a", 0.0646, 0.4981, 0.1332], ["O", "2a", 0.0682, 0.2403, 0.1222], ["O", "2a", 0.4836, 0.1233, 0.8806], ["O", "2a", 0.5033, 0.3702, 0.3727], ["O", "2a", 0.5252, 0.2634, 0.6637], ["O", "2a", 0.5284, 0.0031, 0.6536], ["O", "2a", 0.9716, 0.3806, 0.9065], ["O", "2a", 0.9755, 0.135, 0.3966]], "relaxed_in": "r²SCAN+U (U = 2.4 eV on Ni and 1.7 eV on Mn)", "starting_structure": "a guess, made by putting other elements into another crystal's structure, and relaxing or resizing it with learned potentials"}, "ground_state": {"method": "r²SCAN+U", "program": "our DFT code", "energy_above_hull_meV_per_atom": 8, "magnetic_order": "antiferromagnetic"}, "run_times": {"this_property": ["Our DFT code, r²SCAN+U single point with Bader charges (56 atoms, 72 k-points, spin-polarised): 11 min on 16 vCPUs (Intel Xeon)."]}}